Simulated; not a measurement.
{"formula": "Na3Tl(NO3)4", "space_group": "R32", "property": "Bader charges", "method": {"name": "r²SCAN, with Bader's analysis of the density", "program": "our DFT code", "known_error": "In our tests on over 100 crystals, our DFT code's and VASP's mean charges of an element differed by 0.01 e in the median, and by about 0.3 e at most, in perchlorates, where our DFT code's match a calculation with all the electrons."}, "notes": ["A Bader charge is not an oxidation state: in a salt it's usually smaller, and in an alloy it also counts how the atoms share the space.", "Our own script averages the atoms' charges, and gives any maximum of the density on a bond between two like atoms of a non-metal or metalloid to those atoms.", "The values leave out spin–orbit coupling.", "The remaining notes are on the crystal's structure and ground state.", "The gap in r²SCAN is typically 20 to 30% too narrow, by our tests."], "values": {"mean_charges_e": {"Na": 0.91, "Tl": 0.88, "N": 0.9, "O": -0.6}, "mean_basin_volumes_Å3": {"Na": 8.6, "Tl": 27.7, "N": 6.0, "O": 16.5}}, "structure": {"cell": {"a": 10.423, "c": 8.771}, "sites": [["Na", "9d", 0.5347, 0, 0], ["Tl", "3a", 0, 0, 0], ["N", "3b", 0, 0, 0.5], ["N", "9e", 0.467, 0, 0.5], ["O", "9e", 0.5876, 0, 0.5], ["O", "9e", 0.8798, 0, 0.5], ["O", "18f", 0.0158, 0.2163, 0.8054]], "relaxed_in": "r²SCAN", "starting_structure": "a calculated one from the Alexandria database"}, "ground_state": {"method": "r²SCAN", "program": "our DFT code", "energy_above_hull_meV_per_atom": 17, "magnetic_order": "none"}, "run_times": {"this_property": ["Our DFT code, r²SCAN single point with Bader charges (20 atoms, 175 k-points): 37 s on 4 vCPUs (Intel Xeon)."]}}